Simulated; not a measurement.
{"material": "Hf0.5Zr0.5O2 with Y on 3.12% of the cation sites, Ga on 3.12% of the cation sites and compensating vacancies on 1.56% of the O sites, stress-free", "series": ["Hf0.5Zr0.5O2 with 1 X on cation sites, 1 Ga on cation sites and 1 anion vacancy, in a cell of 32 formula units, stress-free: the element X changes", "Hf0.5Zr0.5O2 with 1 Y on cation sites, 1 X on cation sites and 1 anion vacancy, in a cell of 32 formula units, stress-free: the element X changes", "Fluorite oxides with 1 Y on cation sites, 1 Ga on cation sites and 1 anion vacancy, in a cell of 32 formula units, stress-free: the host changes", "Hf0.5Zr0.5O2 with n Y on cation sites, n Ga on cation sites and n anion vacancies, in a cell of 32 formula units, stress-free: the number n changes"], "method": "Plane-wave PAW DFT in our DFT code, with static nuclei, in a neutral periodic cell of 32 formula units, Hf15Zr15YGaO63. Structures were searched with the learned potential PET-MAD, which also proposed the steps, and relaxed on r²SCAN+rVV10's forces at the k-point (¼, ¼, ¼). Values in r²SCAN, PBEsol and LDA are each relaxed again in that functional, on its own lattice, and HSE06's are single points on the r²SCAN+rVV10 structures. Energies, gaps and charges are taken on four k-points that include Γ, after a search for lower electronic states, which also tries spin in the main method, and in the others if the gap is narrow. A gap is between the last filled and the first empty level there, a defect's included. The smooth cutoff is centred at 570 eV, or 510 eV in HSE06. The cell's edges are free and its angles held, but for the monoclinic phase's own. The polar phase's long axis is a, its polar and spacer layers alternate along b, and its polar axis is c. Space groups are those of the pure oxides. Each phase was tested for a plateau by relaxing its atoms further, towards 0.001 eV/Å, and then its cell if they moved, and any fall of over 0.5 meV per formula unit was kept. The cations are in one fixed quasi-random arrangement. Coordinations are Hoppe's effective ones, with their weighted bond lengths. PET-MAD tried each compensating vacancy or guest anion on each site in turn, separately in each stress-free phase. The search for the tetragonal phase leans against forms in which Hf and Zr lose their eighth bond, and of two searches for a sevenfold phase, one that keeps it whole is preferred to one that half collapses. Two cells' levels are lined up by the mean electrostatic potential at their O atoms. There is no vibrational, surface or interface energy.", "known_errors": ["The checks against measurements give mean differences, for r²SCAN+rVV10 unless another method is named. Our marks were set beforehand. A value's is in brackets, and changes between compositions or stresses have to be within 50% of their size, with 80% going the right way.", "The polar phase's lattice constants, against measured ones of HfO2 with Ce, Y or Zr and of ZrO2: 0.6% off on 16 values (mark 1%). This met our marks.", "The HSE06 gap, against a film of Hf0.5Zr0.5O2: 6% too high on 1 value (mark 10%). This met our marks.", "The tetragonal phase's energy over the monoclinic's at 0 K, against the heats of that change in hot HfO2 and ZrO2: 28% too high on 2 values (mark 30%); the change is 98% off. This missed our marks.", "Whether the dopants with which one lab found a high remanent polarisation (Y, La, Sr, Ba, Nd, Sm and Er) favour polar over monoclinic HfO2, at 6.25%, more than those with a low one (Al, Ga, In, Mg, Co and Ni): 42 of 42 pairs go the right way. This met our marks. The order within either group wasn't tested.", "Which way HfO2's phases move with more Y, Sr, Ba, Mg or Ce, against experiment: 5 of 6 go the right way. This met our marks. The wrong one is Mg's.", "Other dopants weren't checked, nor the effects of vacancies or strain.", "VASP's r²SCAN+rVV10 differs by 6% on 23 energies (of 36 meV per formula unit on average).", "In undoped crystals, on 33 energies (of 47 meV per formula unit on average), the differences from the RPA are 6% for r²SCAN+rVV10, 33% for r²SCAN, 13% for PBEsol, 35% for LDA and 50% for HSE06.", "A doped cell's stress-free phases are searched twice, the second time harder. So a lower form may remain.", "Another quasi-random arrangement of the dopants changed 84 energies between phases by 24% on average, and 28 meV per formula unit at most."], "energy_over_the_polar_phase_meV_per_formula_unit": {"monoclinic (P2₁/c)": {"r²SCAN+rVV10": -32.1, "r²SCAN": -48.5, "PBEsol": -49.1, "LDA": -36.2, "HSE06": -59.5, "methods_agree_on_the_sign": "yes"}, "antipolar orthorhombic (Pbca)": {"r²SCAN+rVV10": -14.3, "r²SCAN": -10.7, "PBEsol": -12.1, "LDA": -13.3, "HSE06": -8.3, "methods_agree_on_the_sign": "yes"}, "tetragonal (P4₂/nmc)": {"r²SCAN+rVV10": 13.6, "r²SCAN": 15.1, "PBEsol": 13.2, "LDA": 1.0, "HSE06": 15.0, "methods_agree_on_the_sign": "too close to tell"}}, "lowest_of_these": {"r²SCAN+rVV10": "monoclinic", "r²SCAN": "monoclinic", "PBEsol": "monoclinic", "LDA": "monoclinic", "HSE06": "monoclinic"}, "r²SCAN+rVV10_over_the_polar_phase_in_two_other_quasi_random_arrangements_searched_once_meV_per_formula_unit": [{"monoclinic": -21.9, "antipolar": -12.4, "tetragonal": 22.2}, {"monoclinic": -35.9, "antipolar": -14.7, "tetragonal": 11.4}], "changes": {"from": "Hf0.5Zr0.5O2, stress-free", "the monoclinic (P2₁/c) phase's energy over the polar phase's, in meV per formula unit": {"r²SCAN+rVV10": 6.8, "r²SCAN": 7.2, "PBEsol": 7.3, "LDA": 8.0, "HSE06": 6.1, "methods_agree_on_the_sign": "yes"}, "the antipolar orthorhombic (Pbca) phase's energy over the polar phase's, in meV per formula unit": {"r²SCAN+rVV10": 2.5, "r²SCAN": 2.3, "PBEsol": 1.9, "LDA": 2.6, "HSE06": 2.2, "methods_agree_on_the_sign": "too close to tell"}, "the tetragonal (P4₂/nmc) phase's energy over the polar phase's, in meV per formula unit": {"r²SCAN+rVV10": -40.3, "r²SCAN": -41.3, "PBEsol": -37.3, "LDA": -38.2, "HSE06": -39.2, "methods_agree_on_the_sign": "yes"}, "the polar phase's gap, in eV": {"r²SCAN+rVV10": -0.61, "r²SCAN": -0.58, "PBEsol": -0.5, "LDA": -0.51, "HSE06": -0.64, "methods_agree_on_the_sign": "yes"}, "the polar phase's last filled and first empty levels, in eV": {"HSE06": [0.05, -0.59]}}, "phases": {"polar orthorhombic (Pca2₁)": {"search": "PET-MAD relaxed 91 starts, of which 91 kept this phase, and r²SCAN+rVV10 refined 14.", "r²SCAN+rVV10": {"a_b_c_A": [5.244, 5.046, 5.076], "volume_per_cation_site_A3": 33.58, "by_element": {"Y": {"coordination": 6.8, "bond_A": 2.262, "bader_charge_e": 2.25}, "Hf": {"coordination": 6.7, "bond_A": 2.132, "bader_charge_e": 2.73}, "Zr": {"coordination": 6.6, "bond_A": 2.14, "bader_charge_e": 2.68}, "Ga": {"coordination": 4.4, "bond_A": 1.941, "bader_charge_e": 1.99}, "O": {"coordination": 3.4, "bond_A": 2.132, "bader_charge_e": -1.36}}, "mean_anion_shifts_from_fluorite_A": {"tetragonal_along_a": 0.338, "polar_along_c": 0.263, "antipolar_along_c": 0.253}, "rms_shift_from_the_pure_phase_A": 0.11}, "r²SCAN": {"a_b_c_A": [5.262, 5.057, 5.09]}, "PBEsol": {"a_b_c_A": [5.237, 5.041, 5.069]}, "LDA": {"a_b_c_A": [5.189, 5.004, 5.027]}, "gap_eV": {"r²SCAN+rVV10": 3.97, "r²SCAN": 4.0, "PBEsol": 3.53, "LDA": 3.54, "HSE06": 5.08}, "lowest_sites_found": [{"what": "anion vacancy", "bonded_sites": ["Ga", "Zr", "Zr"], "nearest_dopant_A": 2.1}]}, "monoclinic (P2₁/c)": {"search": "PET-MAD relaxed 91 starts, of which 91 kept this phase, and r²SCAN+rVV10 refined 14.", "r²SCAN+rVV10": {"a_b_c_A": [5.286, 5.12, 5.199], "angles_deg": [90.0, 90.0, 99.2], "volume_per_cation_site_A3": 34.72, "by_element": {"Y": {"coordination": 6.8, "bond_A": 2.252, "bader_charge_e": 2.24}, "Hf": {"coordination": 6.7, "bond_A": 2.129, "bader_charge_e": 2.72}, "Zr": {"coordination": 6.6, "bond_A": 2.133, "bader_charge_e": 2.68}, "Ga": {"coordination": 4.6, "bond_A": 1.963, "bader_charge_e": 1.99}, "O": {"coordination": 3.4, "bond_A": 2.129, "bader_charge_e": -1.35}}}, "r²SCAN": {"a_b_c_A": [5.322, 5.143, 5.197], "angles_deg": [90.0, 90.0, 99.4]}, "PBEsol": {"a_b_c_A": [5.291, 5.121, 5.188], "angles_deg": [90.0, 90.0, 99.6]}, "LDA": {"a_b_c_A": [5.235, 5.076, 5.154], "angles_deg": [90.0, 90.0, 99.5]}, "gap_eV": {"r²SCAN+rVV10": 4.11, "r²SCAN": 4.14, "PBEsol": 3.71, "LDA": 3.67, "HSE06": 5.24}, "last_filled_and_first_empty_levels'_shifts_from_the_polar_phase_eV": {"HSE06": [0.0, 0.15]}, "lowest_sites_found": [{"what": "anion vacancy", "bonded_sites": ["Ga", "Zr", "Zr"], "nearest_dopant_A": 2.1}]}, "antipolar orthorhombic (Pbca)": {"search": "PET-MAD relaxed 91 starts, of which 91 kept this phase, and r²SCAN+rVV10 refined 13.", "r²SCAN+rVV10": {"a_b_c_A": [5.235, 5.019, 5.078], "volume_per_cation_site_A3": 33.35, "by_element": {"Y": {"coordination": 6.9, "bond_A": 2.272, "bader_charge_e": 2.25}, "Hf": {"coordination": 6.8, "bond_A": 2.137, "bader_charge_e": 2.73}, "Zr": {"coordination": 6.6, "bond_A": 2.139, "bader_charge_e": 2.68}, "Ga": {"coordination": 4.9, "bond_A": 1.971, "bader_charge_e": 2.0}, "O": {"coordination": 3.4, "bond_A": 2.134, "bader_charge_e": -1.36}}}, "r²SCAN": {"a_b_c_A": [5.244, 5.033, 5.092]}, "PBEsol": {"a_b_c_A": [5.228, 5.013, 5.071]}, "LDA": {"a_b_c_A": [5.188, 4.974, 5.028]}, "gap_eV": {"r²SCAN+rVV10": 4.18, "r²SCAN": 4.24, "PBEsol": 3.74, "LDA": 3.72, "HSE06": 5.32}, "last_filled_and_first_empty_levels'_shifts_from_the_polar_phase_eV": {"HSE06": [-0.15, 0.08]}, "lowest_sites_found": [{"what": "anion vacancy", "bonded_sites": ["Ga", "Zr", "Zr"], "nearest_dopant_A": 2.1}]}, "tetragonal (P4₂/nmc)": {"search": "PET-MAD relaxed 91 starts, of which 91 kept this phase, and r²SCAN+rVV10 refined 18.", "r²SCAN+rVV10": {"a_b_c_A": [5.185, 5.074, 5.079], "volume_per_cation_site_A3": 33.4, "by_element": {"Y": {"coordination": 7.6, "bond_A": 2.319, "bader_charge_e": 2.26}, "Hf": {"coordination": 6.4, "bond_A": 2.127, "bader_charge_e": 2.73}, "Zr": {"coordination": 6.6, "bond_A": 2.147, "bader_charge_e": 2.69}, "Ga": {"coordination": 4.0, "bond_A": 1.873, "bader_charge_e": 2.0}, "O": {"coordination": 3.3, "bond_A": 2.132, "bader_charge_e": -1.36}}, "rms_shift_from_the_pure_phase_A": 0.2, "share_of_Hf_and_Zr_with_eight_bonds_of_those_that_vacancies_allow": 0.8}, "r²SCAN": {"a_b_c_A": [5.207, 5.086, 5.093]}, "PBEsol": {"a_b_c_A": [5.171, 5.069, 5.074]}, "LDA": {"a_b_c_A": [5.098, 5.025, 5.021]}, "gap_eV": {"r²SCAN+rVV10": 4.61, "r²SCAN": 4.63, "PBEsol": 4.11, "LDA": 4.08, "HSE06": 5.75}, "last_filled_and_first_empty_levels'_shifts_from_the_polar_phase_eV": {"HSE06": [-0.12, 0.55]}, "lowest_sites_found": [{"what": "anion vacancy", "bonded_sites": ["Hf", "Hf", "Hf", "Zr"], "nearest_dopant_A": 4.3}]}, "non-polar orthorhombic (Pbcn)": {"search": "PET-MAD relaxed 91 starts, of which 91 kept this phase, and r²SCAN+rVV10 refined 12.", "not_found": "In r²SCAN+rVV10 it relaxed to a structure nearer to the tetragonal phase. It ended 0.15 Å rms from the pure tetragonal phase, with 0 atoms over 0.7 Å from its sites, and 7% of the way to the antipolar phase. That end lies at +24.7 meV per formula unit from the polar phase."}}, "r²SCAN+rVV10_structure_of_the_polar_phase": {"cell_A": [[10.489, 0.0, 0.0], [0.0, 10.092, 0.0], [0.0, 0.0, 10.151]], "fractional_positions": {"Y": "0.0129 0.0073 0.0007", "Hf": "0.0171 0.0046 0.5048; 0.9864 0.2395 0.7476; 0.0186 0.5105 0.4981; 0.9881 0.7385 0.2553; 0.2619 0.2451 0.4968; 0.2658 0.7398 0.4987; 0.4807 0.2454 0.2494; 0.4834 0.2418 0.7481; 0.5173 0.5096 0.9992; 0.5154 0.5093 0.4977; 0.4862 0.7415 0.2488; 0.7334 0.0103 0.7495; 0.7671 0.2430 0.9978; 0.7629 0.2429 0.5027; 0.7669 0.7442 0.9983", "Zr": "0.9777 0.2293 0.2620; 0.0084 0.5126 0.9913; 0.9823 0.7422 0.7482; 0.2338 0.0082 0.2521; 0.2361 0.0083 0.7511; 0.2650 0.2446 0.9989; 0.2358 0.5071 0.7520; 0.2662 0.7376 0.0063; 0.5144 0.0104 0.9977; 0.5130 0.0089 0.4992; 0.4834 0.7427 0.7495; 0.7301 0.0084 0.2473; 0.7369 0.5103 0.2477; 0.7330 0.5071 0.7466; 0.7649 0.7429 0.4986", "Ga": "0.2548 0.5059 0.2579", "O": "0.1297 0.1603 0.1347; 0.1137 0.1382 0.3809; 0.1338 0.1444 0.6240; 0.1224 0.1508 0.8714; 0.1711 0.4034 0.3992; 0.0689 0.4061 0.6706; 0.1776 0.4103 0.9314; 0.1378 0.5987 0.1407; 0.1147 0.6541 0.3864; 0.1367 0.6410 0.6289; 0.1137 0.6457 0.8804; 0.0753 0.8998 0.1858; 0.1865 0.9120 0.4364; 0.0659 0.9106 0.6811; 0.1912 0.9045 0.9271; 0.3811 0.1097 0.1261; 0.3633 0.1108 0.3754; 0.3830 0.1097 0.6236; 0.3693 0.1077 0.8744; 0.3177 0.3521 0.1762; 0.4287 0.3439 0.4274; 0.3155 0.3423 0.6732; 0.4307 0.3457 0.9226; 0.3961 0.6123 0.1219; 0.3650 0.6033 0.3701; 0.3847 0.6054 0.6223; 0.3654 0.6063 0.8751; 0.3174 0.8386 0.1832; 0.4337 0.8382 0.4286; 0.3174 0.8402 0.6769; 0.4339 0.8391 0.9314; 0.6313 0.1505 0.1242; 0.6131 0.1474 0.3750; 0.6333 0.1448 0.6254; 0.6155 0.1476 0.8739; 0.5751 0.4066 0.1761; 0.6818 0.4088 0.4261; 0.5661 0.4080 0.6745; 0.6836 0.4097 0.9288; 0.6394 0.6449 0.1259; 0.6163 0.6441 0.3742; 0.6327 0.6439 0.6237; 0.6164 0.6448 0.8757; 0.5653 0.9114 0.1786; 0.6818 0.9115 0.4293; 0.5655 0.9124 0.6812; 0.6836 0.9131 0.9297; 0.8730 0.1135 0.1318; 0.8649 0.1063 0.3778; 0.8835 0.1050 0.6246; 0.8601 0.1139 0.8709; 0.8517 0.3621 0.1670; 0.9283 0.3421 0.4295; 0.8168 0.3397 0.6775; 0.9352 0.3408 0.9232; 0.8895 0.6152 0.1220; 0.8685 0.6048 0.3737; 0.8841 0.6054 0.6222; 0.8643 0.6012 0.8728; 0.8199 0.8445 0.1770; 0.9318 0.8419 0.4283; 0.8147 0.8420 0.6766; 0.9271 0.8319 0.9208"}}, "run_times": ["one phase's search with PET-MAD, and its r²SCAN+rVV10 relaxations in our DFT code, 20 runs (95 atoms): 236 to 2,153 s each on 8 vCPUs (AMD EPYC, Intel Xeon).", "tighter r²SCAN+rVV10 relaxations of the phases in our DFT code, 12 runs (95 atoms): 64 to 212 s each on 8 vCPUs (AMD EPYC, Intel Xeon).", "r²SCAN+rVV10 single points in our DFT code, with a search for lower electronic states and Bader charges (95 atoms): 2,232 s on 8 vCPUs (AMD EPYC).", "the phases, bands and saddle relaxed again in r²SCAN, in our DFT code, with steps from PET-MAD (95 atoms): 4,200 s on 8 vCPUs (Intel Xeon).", "tighter r²SCAN relaxations of the phases in our DFT code (95 atoms): 198 s on 8 vCPUs (AMD EPYC).", "r²SCAN single points in our DFT code, with a search for lower electronic states (95 atoms): 536 s on 8 vCPUs (AMD EPYC).", "the phases, bands and saddle relaxed again in PBEsol, in our DFT code, with steps from PET-MAD (95 atoms): 3,879 s on 8 vCPUs (Intel Xeon).", "tighter PBEsol relaxations of the phases in our DFT code (95 atoms): 329 s on 8 vCPUs (Intel Xeon).", "PBEsol single points in our DFT code, with a search for lower electronic states (95 atoms): 141 s on 8 vCPUs (AMD EPYC).", "the phases, bands and saddle relaxed again in LDA, in our DFT code, with steps from PET-MAD (95 atoms): 2,014 s on 8 vCPUs (Intel Xeon).", "tighter LDA relaxations of the phases in our DFT code (95 atoms): 139 s on 8 vCPUs (Intel Xeon).", "LDA single points in our DFT code, with a search for lower electronic states (95 atoms): 285 s on 8 vCPUs (AMD EPYC).", "HSE06 single points in our DFT code, with a search for lower electronic states (95 atoms): 2,389 s on 16 vCPUs (Intel Xeon).", "r²SCAN+rVV10 single points in our DFT code, with a search for lower electronic states, 3 runs (95 atoms): 221 to 454 s each on 8 vCPUs (AMD EPYC, Intel Xeon).", "HSE06 single points in our DFT code, with a search for lower electronic states (95 atoms): 76 s on one H100."]}